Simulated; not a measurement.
{"material": "Pb(001) on Ta₂O₅(110) (B-type pentoxide structure)", "family": "metal films on oxides and halides", "design": {"metal": "Pb(001)", "substrate": "Ta2O5(110)"}, "interface": "Pb(001) on Ta₂O₅(110) (B-type pentoxide structure)", "metal_structure": "fcc", "model": "A clean film on a clean face, at 0 K. It is strained to a common cell with at least six of its atoms to a layer, and never to a smaller one or a multiple of that, even where the two lattices match, so it usually meets the face at many different sites. The work of adhesion is the work to part them, or twice the metal's surface energy if that is less. The contact angle follows from it by the Young–Dupré equation.", "method": "r²SCAN+rVV10 with PAW at 450 eV, in the DFT code. The learned potential PET-MAD searched for the face's reconstruction and the film's placing, and DFT relaxed the lowest that it found, with the ceramic's lower half held and the film's outer layers rigid. There is no dipole correction. Each material's crystal and surface energy, and an insulator's band edges, were calculated once beforehand, and aren't among this design's timed runs.", "check_against_measurements": {"summary": "The work of adhesion was compared with published wetting, mostly read at second hand (Harding 1970, Ogino 1973, Li 1992, Gladkikh 2015, and others). Nearly all is of liquid drops, whose works were divided by 0.78, the median ratio of the liquids' measured tensions to the calculated surface energies. On 46 pairs, changes were 0.73 J/m² off, against 0.84 for predicting none, but changes of substrate alone were no better than predicting none, and Fe, Co and Ni on silica came out about 1 J/m² too low. So the least change is supported only for a change of metal. A single contact angle, fitted to all pairs, does better, at 0.60. Pairs that reacted in the laboratory were left out, though some are allowed here, such as Ti on MgO. The angle was not scored, and the height and the barrier are unchecked. Three pairs that were found later, on Y₂O₃ and BaTiO₃, were missed by 0.4 to 0.6 J/m², and leave those figures nearly as they are. Only 16 of the listed crystals were compared, so the rest are unchecked, as are films of Sb, Bi and compounds.", "properties": {"work of adhesion": {"bar": "missed, with an error in a change of 0.73 J/m² where at most 0.45 was allowed, and 73% of signs right where 80% were needed", "least_change_taken_as_resolved": "0.8 J/m²"}}, "failed": {"a work of adhesion's change between two substrates": "an error in a change of 0.68 J/m², against a bar of 0.45 and 0.60 for predicting no change"}}, "warnings": ["There is no Hubbard U, and no spin unless the metal is a magnet, so electrons that pass to the oxide's cations are poorly described."], "work_of_adhesion_J_per_m2": 0.54, "work_to_part_J_per_m2": 0.54, "work_to_part_before_sides_relax_J_per_m2": 0.72, "work_to_part_by_PET_MAD_J_per_m2": 0.29, "given_back_as_sides_relax_J_per_m2": {"film": 0.04, "ceramic": 0.13}, "contact_angle_degrees": 80, "metal_surface_energy_J_per_m2": 0.47, "ceramic_surface_energy_mean_of_both_faces_J_per_m2": 1.43, "first_layer_above_highest_ceramic_atom_angstrom": 2.38, "first_layer_to_nearest_ceramic_atom": {"Pb–O": {"least_angstrom": 2.63, "mean_angstrom": 3.01, "film_atoms": 6, "film_atoms_near_the_least": 2, "near_means_within_angstrom": 0.35}, "Pb–Ta": {"least_angstrom": 3.09, "mean_angstrom": 3.62, "film_atoms": 6, "film_atoms_near_the_least": 2, "near_means_within_angstrom": 0.35}}, "in_the_top_angstrom_of_a_cell_of_the_bare_face": "2 O and 1 Ta", "area_angstrom2": 73.3, "film_principal_strains": [0.0472, -0.0488], "angle_as_laid_between_film_shortest_in_plane_bond_and_face_shortest_repeat_degrees": 18.0, "k_mesh": [4, 3, 1], "electron_barrier_with_HSE06_edges_eV": 1.73, "ceramic_HSE06_gap_on_its_mesh_eV": 4.79, "barrier_range_over_the_middle_atoms_eV": 0.71, "barrier_definition": "The bulk's HSE06 conduction edge, lined up on the electrostatic potential at the slab's middle atoms, less the slab's r²SCAN+rVV10 Fermi level. The range is the span of those atoms' line-ups. That span is between single sites of a thin, relaxed slab, and isn't the mean's error. In 173 test designs the innermost atoms alone moved the mean by at most about 0.25 eV.", "bulk_HSE06_and_r2SCAN_edges_seconds_on_16_CPUs": 100, "crystals": ["Ta₂O₅ is indexed in C2/c, with a = 12.782 Å, b = 4.846 Å, c = 5.512 Å, β = 104.2°, as DFT relaxed it. It started from the Crystallography Open Database's entry 1528678, of Nb2O5, which PET-MAD relaxed first."], "structure_relaxed_by_PET_MAD": {"cell_angstrom": [[-1.569, 6.652, 0.0], [-11.024, 0.0, 0.0], [0.0, 0.0, 29.412]], "elements": ["O", "O", "Ta", "Ta", "O", "O", "O", "O", "O", "O", "Ta", "Ta", "O", "O", "O", "O", "Ta", "Ta", "O", "O", "O", "O", "O", "O", "Ta", "Ta", "O", "O", "O", "O", "Ta", "Ta", "O", "O", "O", "O", "O", "O", "Ta", "Ta", "O", "O", "O", "O", "Ta", "Ta", "O", "O", "O", "O", "O", "O", "Ta", "Ta", "O", "O", "Pb", "Pb", "Pb", "Pb", "Pb", "Pb", "Pb", "Pb", "Pb", "Pb", "Pb", "Pb", "Pb", "Pb", "Pb", "Pb", "Pb", "Pb", "Pb", "Pb", "Pb", "Pb", "Pb", "Pb"], "positions_angstrom": [[-5.786, 4.627, 5.5], [-11.299, 4.627, 5.5], [-5.298, 2.833, 6.097], [-10.811, 2.833, 6.097], [-5.236, 0.993, 5.628], [-10.748, 0.993, 5.628], [-2.788, 0.576, 6.55], [-8.3, 0.576, 6.55], [-3.614, 3.075, 6.663], [-9.126, 3.075, 6.663], [-6.004, 6.116, 6.748], [-11.517, 6.116, 6.748], [-0.954, 2.713, 7.479], [-6.466, 2.713, 7.479], [-2.007, 5.5, 7.644], [-7.52, 5.5, 7.644], [-2.618, 1.831, 7.968], [-8.13, 1.831, 7.968], [-4.816, 5.204, 8.106], [-10.328, 5.204, 8.106], [-4.42, 0.964, 8.439], [-9.932, 0.964, 8.439], [-1.63, 0.627, 9.082], [-7.142, 0.627, 9.082], [-3.31, 5.169, 9.203], [-8.822, 5.169, 9.203], [-2.947, 3.295, 9.241], [-8.459, 3.295, 9.241], [-5.658, 2.976, 10.256], [-11.178, 2.984, 10.244], [-5.37, 1.14, 10.2], [-10.879, 1.152, 10.198], [-1.515, 5.629, 10.262], [-7.023, 5.617, 10.284], [-4.234, 5.314, 10.963], [-9.749, 5.326, 10.951], [-3.813, 1.09, 11.241], [-9.324, 1.12, 11.232], [-6.051, 4.475, 11.464], [-11.552, 4.506, 11.441], [-1.079, 0.793, 11.744], [-6.598, 0.812, 11.735], [-2.135, 3.604, 12.093], [-7.636, 3.597, 12.141], [-2.663, 0.189, 12.531], [-8.176, 0.217, 12.544], [-4.945, 3.27, 12.84], [-10.507, 3.287, 12.834], [-5.866, 5.731, 12.886], [-11.401, 5.775, 12.84], [-3.39, 5.412, 13.81], [-8.925, 5.447, 13.724], [-3.295, 3.486, 13.49], [-8.873, 3.54, 13.503], [-2.875, 1.573, 13.855], [-8.398, 1.61, 13.889], [-13.372, 6.199, 16.008], [-14.201, 9.591, 16.29], [-17.648, 8.51, 16.231], [-20.986, 7.282, 16.325], [-16.878, 5.195, 16.021], [-21.739, 10.602, 16.567], [-11.363, 5.041, 18.683], [-12.104, 8.395, 18.713], [-15.515, 7.362, 18.5], [-18.803, 6.175, 18.709], [-16.343, 10.735, 18.534], [-19.602, 9.502, 18.712], [-13.395, 6.278, 21.435], [-14.179, 9.604, 21.435], [-17.592, 8.495, 21.435], [-21.006, 7.386, 21.435], [-16.808, 5.169, 21.435], [-21.79, 10.713, 21.435], [-11.296, 5.169, 23.912], [-12.08, 8.495, 23.912], [-15.494, 7.386, 23.912], [-18.907, 6.278, 23.912], [-16.278, 10.713, 23.912], [-19.691, 9.604, 23.912]]}, "structure_relaxed_by_DFT": {"cell_angstrom": [[-1.569, 6.652, 0.0], [-11.024, 0.0, 0.0], [0.0, 0.0, 29.412]], "elements": ["O", "O", "Ta", "Ta", "O", "O", "O", "O", "O", "O", "Ta", "Ta", "O", "O", "O", "O", "Ta", "Ta", "O", "O", "O", "O", "O", "O", "Ta", "Ta", "O", "O", "O", "O", "Ta", "Ta", "O", "O", "O", "O", "O", "O", "Ta", "Ta", "O", "O", "O", "O", "Ta", "Ta", "O", "O", "O", "O", "O", "O", "Ta", "Ta", "O", "O", "Pb", "Pb", "Pb", "Pb", "Pb", "Pb", "Pb", "Pb", "Pb", "Pb", "Pb", "Pb", "Pb", "Pb", "Pb", "Pb", "Pb", "Pb", "Pb", "Pb", "Pb", "Pb", "Pb", "Pb"], "positions_angstrom": [[-5.786, 4.627, 5.5], [-11.299, 4.627, 5.5], [-5.298, 2.833, 6.097], [-10.811, 2.833, 6.097], [-5.236, 0.993, 5.628], [-10.748, 0.993, 5.628], [-2.788, 0.576, 6.55], [-8.3, 0.576, 6.55], [-3.614, 3.075, 6.663], [-9.126, 3.075, 6.663], [-6.004, 6.116, 6.748], [-11.517, 6.116, 6.748], [-0.954, 2.713, 7.479], [-6.466, 2.713, 7.479], [-2.007, 5.5, 7.644], [-7.52, 5.5, 7.644], [-2.618, 1.831, 7.968], [-8.13, 1.831, 7.968], [-4.816, 5.204, 8.106], [-10.328, 5.204, 8.106], [-4.42, 0.964, 8.439], [-9.932, 0.964, 8.439], [-1.63, 0.627, 9.082], [-7.142, 0.627, 9.082], [-3.31, 5.169, 9.203], [-8.822, 5.169, 9.203], [-2.947, 3.295, 9.241], [-8.459, 3.295, 9.241], [-5.653, 2.976, 10.223], [-11.172, 2.988, 10.224], [-5.374, 1.136, 10.212], [-10.894, 1.153, 10.21], [-1.516, 5.62, 10.246], [-7.026, 5.61, 10.263], [-4.232, 5.31, 10.938], [-9.75, 5.326, 10.933], [-3.817, 1.077, 11.23], [-9.333, 1.111, 11.219], [-6.056, 4.46, 11.452], [-11.564, 4.497, 11.444], [-1.085, 0.791, 11.727], [-6.604, 0.815, 11.721], [-2.125, 3.604, 12.1], [-7.628, 3.604, 12.136], [-2.661, 0.17, 12.546], [-8.18, 0.217, 12.547], [-4.966, 3.268, 12.818], [-10.515, 3.299, 12.835], [-5.875, 5.734, 12.859], [-11.411, 5.78, 12.831], [-3.417, 5.399, 13.79], [-8.943, 5.465, 13.719], [-3.318, 3.481, 13.485], [-8.879, 3.552, 13.498], [-2.885, 1.562, 13.833], [-8.407, 1.62, 13.862], [-13.287, 6.306, 16.048], [-14.192, 9.669, 16.262], [-17.571, 8.617, 16.185], [-21.006, 7.299, 16.307], [-16.929, 5.198, 16.073], [-21.698, 10.611, 16.555], [-11.322, 5.092, 18.656], [-12.134, 8.426, 18.696], [-15.499, 7.446, 18.459], [-18.834, 6.178, 18.66], [-16.325, 10.797, 18.535], [-19.557, 9.522, 18.674], [-13.392, 6.26, 21.305], [-14.176, 9.586, 21.305], [-17.59, 8.477, 21.305], [-21.003, 7.368, 21.305], [-16.806, 5.151, 21.305], [-21.787, 10.694, 21.305], [-11.293, 5.151, 23.782], [-12.078, 8.477, 23.782], [-15.491, 7.368, 23.782], [-18.904, 6.26, 23.782], [-16.275, 10.694, 23.782], [-19.688, 9.586, 23.782]]}, "run_times": ["search of a film's placings with PET-MAD (80 atoms): 78 s on 16 vCPUs (AMD EPYC).", "r²SCAN+rVV10 relaxation of a slab, 5 runs (24 to 80 atoms): 27 to 184 s each on 16 vCPUs (AMD EPYC, Intel Xeon).", "r²SCAN+rVV10 levels of a slab (80 atoms): 68 s on 16 vCPUs (AMD EPYC)."]}